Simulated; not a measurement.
{"formula": "Cs2RuBr6", "space_group": "Fm-3m", "property": "Bader charges", "method": {"name": "r²SCAN+rVV10, with Bader's analysis of the density", "program": "our DFT code", "known_error": "In our tests on over 100 crystals, our DFT code's and VASP's mean charges of an element differed by 0.01 e in the median, and by about 0.3 e at most, in perchlorates, where our DFT code's match a calculation with all the electrons."}, "notes": ["A Bader charge is not an oxidation state: in a salt it's usually smaller, and in an alloy it also counts how the atoms share the space.", "Our own script averages the atoms' charges, and gives any maximum of the density on a bond between two like atoms of a non-metal or metalloid to those atoms.", "The remaining notes are on the crystal's structure and ground state.", "Without a U, the gap in r²SCAN+rVV10 of a compound with moments on an open d shell can be several times too narrow.", "r²SCAN+rVV10 can choose the wrong magnetic order, or give one to a crystal that really has none."], "caution": "The crystal's structure or ground state is in some doubt; see the notes after the results.", "values": {"mean_charges_e": {"Cs": 0.85, "Ru": 1.12, "Br": -0.47}, "mean_basin_volumes_Å3": {"Cs": 35.6, "Ru": 14.0, "Br": 34.9}}, "structure": {"cell": {"a": 10.572}, "sites": [["Cs", "8c", 0.25, 0.25, 0.25], ["Ru", "4a", 0, 0, 0], ["Br", "24e", 0.2365, 0, 0]], "relaxed_in": "r²SCAN+rVV10", "starting_structure": "a calculated one, made by putting other elements into a structure from the Materials Project or the Crystallography Open Database and relaxing it with the learned potential PET-OMat"}, "ground_state": {"method": "r²SCAN+rVV10", "program": "our DFT code", "energy_above_hull_meV_per_atom": 0, "magnetic_order": "antiferromagnetic"}, "notes_on_the_results": {"notes": ["The remaining notes are on the crystal's structure and ground state.", "A distortion to a lower symmetry strains the crystal by up to 1.3% and shifts atoms by up to 0.02 Å, which is averaged out in the structure that is given.", "The ground state leaves out spin–orbit coupling, which is strong on Ru, and can change or remove the moments, and with them the order and any gap."]}, "run_times": {"this_property": ["Our DFT code, r²SCAN+rVV10 single point with Bader charges (18 atoms, 64 k-points, spin-polarised): 51 s on 16 vCPUs (AMD EPYC)."]}}